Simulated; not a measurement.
{"material": "amorphous Sb₅₃Te₂₂S₁₈Se₇", "family": "selector and phase-change alloys", "design": {"base": "Sb", "second": "Te", "second_percent": 22, "third": "S", "third_percent": 18, "fourth": "Se", "fourth_percent": 7}, "nominal_atomic_percent": {"S": 18.0, "Sb": 53.0, "Se": 7.0, "Te": 22.0}, "method": "One cell of this glass, which learned potentials quenched from the melt and DFT then relaxed. One cell's values scatter about the glass's. The melts were cooled under a load, which was chosen to bring six trial glasses near their measured densities. So fast a quench leaves more disorder than a real glass has, and the composition may really crystallise or unmix. VASP then calculated the cells in r²SCAN+rVV10 at one k-point, without spin. A cell counts as relaxed if no force is over 0.15 eV/Å. A learned potential proposes how the ions follow a strain or a field, and directions in which it slides are pinned. That can leave one cell's modulus a fifth too high. The moduli are Voigt's averages, an upper bound. Neighbours are counted within 0.4 Å of the sum of their covalent radii but not across four-membered rings, and their means are over the atoms. The mean bond length averages each kind of bond's median. The formation energy is from the elements' crystals and molecules, whose runs had their own cutoff and k-meshes, with no correction. The electrons' responses are plain r²SCAN's. The spectrum is of independent electrons on a finer mesh, with the empty bands raised by HSE06's shift. Tauc's line is fitted where α is 100,000 to 400,000 per cm. The index is at 1550 nm, from that spectrum alone. The index leaves out the defects' absorption, below the Tauc gap or under 0.25 eV in r²SCAN. A nearly gapless cell's index can be a fifth from the others'.", "check_against_measurements": {"summary": "Against measurements on chalcogenide films and glasses, this method's mean error, and its root-mean-square error in a change, were: density 3% low and 4% (32 cases, and 1 with no value); Young's modulus 14% low and 20% (32 cases); index 7% high and 11% (18 cases); dielectric constant κ 4% high and 24% (8 cases, and 2 with no value); Tauc gap 22% low and 29% (27 cases). Over amorphous materials of all sorts, they were 1% high and 2% for 50 bond lengths, and 1% high and 13% for 53 coordination numbers. Between like materials the Tauc gap did no better than predicting no change. There were too few cases to judge dielectric constant κ. No formation energy or thermal conductivity was compared.", "properties": {"density": {"bar": "met", "least_change_taken_as_resolved": "10%"}, "Young's modulus": {"bar": "missed, with an error in a change of 20%, against a bar of 13% and 44% for predicting no change", "least_change_taken_as_resolved": "22%"}, "refractive index": {"bar": "missed, with an error in a change of 11%, against a bar of 3.5% and 22% for predicting no change", "least_change_taken_as_resolved": "13%"}, "mean bond length": {"bar": "missed, with an error in a change of 2.7% among films, against a bar of 2% and 22% for predicting no change", "least_change_taken_as_resolved": "4%"}, "mean coordination number": {"bar": "missed, with an error in a change of 13% (15% among films), against a bar of 10% and 69% for predicting no change", "least_change_taken_as_resolved": "17%"}}, "failed": {"Tauc gap, between like materials": "an error in a change of 29%, against a bar of 9% and 24% for predicting no change"}}, "atoms_in_the_cell": {"S": 18, "Sb": 54, "Se": 7, "Te": 22}, "density_g_per_cm3": 5.501, "youngs_modulus_gpa": 23.201, "mean_coordination": 2.673, "mean_bond_length_angstrom": 2.77, "formation_energy_ev_per_atom": -0.046, "bulk_modulus_gpa": 18.492, "shear_modulus_gpa": 8.987, "failures": [], "structure_from_the_learned_potential": {"cubic_cell_side_angstrom": 14.527, "positions_angstrom": {"S": [[2.086, 1.409, 0.729], [6.694, 7.951, 2.881], [10.959, 8.601, 9.184], [10.231, 0.841, 7.538], [8.942, 12.707, 1.378], [2.209, 1.826, 11.684], [4.961, 8.07, 9.44], [10.033, 3.483, 12.267], [4.241, 8.368, 5.438], [2.421, 11.84, 6.168], [5.733, 9.863, 12.52], [11.498, 12.785, 5.615], [10.721, 2.367, 1.947], [9.259, 11.906, 8.185], [2.283, 5.446, 5.11], [1.752, 1.976, 4.191], [13.059, 8.348, 12.58], [13.179, 3.938, 4.245]], "Sb": [[5.133, 10.345, 8.387], [0.492, 8.243, 14.12], [13.595, 3.544, 13.169], [9.779, 10.881, 5.98], [1.628, 5.101, 1.879], [0.459, 10.964, 1.504], [11.848, 2.364, 6.161], [10.979, 4.444, 3.217], [10.885, 5.779, 11.891], [14.285, 12.232, 5.656], [7.425, 1.405, 6.73], [1.346, 5.264, 13.569], [3.391, 6.663, 7.046], [2.239, 10.974, 8.582], [0.278, 13.448, 3.092], [14.296, 8.284, 10.346], [0.199, 7.719, 4.348], [4.786, 6.588, 3.699], [14.031, 5.838, 7.951], [5.097, 2.783, 5.649], [7.928, 12.499, 13.69], [9.952, 2.279, 9.882], [3.046, 14.283, 6.773], [9.036, 10.089, 9.921], [4.346, 1.803, 2.901], [0.299, 2.52, 2.291], [14.328, 2.943, 10.382], [0.989, 3.651, 6.229], [6.121, 11.587, 10.794], [7.995, 0.057, 4.212], [6.314, 1.904, 13.306], [5.675, 1.15, 10.6], [10.082, 9.502, 2.996], [0.546, 0.989, 13.4], [12.046, 12.952, 2.46], [14.426, 12.705, 11.584], [3.507, 3.297, 13.26], [7.367, 4.288, 12.062], [9.76, 6.667, 8.089], [12.669, 11.467, 13.622], [10.856, 5.823, 0.261], [2.233, 9.586, 3.451], [8.315, 14.447, 10.531], [4.175, 8.048, 11.772], [10.114, 8.625, 0.217], [4.565, 11.332, 0.856], [12.227, 9.477, 6.745], [6.694, 11.855, 4.599], [4.162, 13.469, 11.725], [7.638, 10.72, 2.144], [10.889, 0.714, 3.776], [8.739, 7.228, 4.122], [11.928, 13.615, 8.208], [7.434, 7.584, 14.371]], "Se": [[13.187, 9.838, 4.216], [4.364, 4.125, 1.75], [12.286, 3.953, 8.826], [12.313, 13.905, 0.044], [7.036, 1.695, 2.497], [2.217, 12.068, 14.466], [5.498, 13.588, 14.339]], "Te": [[10.403, 11.836, 11.715], [6.172, 5.332, 6.017], [5.739, 13.661, 7.522], [4.654, 4.851, 11.145], [1.323, 5.661, 10.18], [8.451, 7.29, 11.636], [3.388, 8.119, 1.373], [1.075, 8.452, 7.248], [8.118, 4.987, 0.685], [4.271, 12.679, 3.371], [14.206, 0.38, 6.96], [11.619, 6.84, 5.928], [7.652, 3.823, 9.209], [8.966, 0.562, 13.224], [7.883, 8.346, 6.68], [2.255, 13.77, 9.445], [3.279, 2.865, 7.85], [12.613, 0.425, 10.93], [9.412, 3.816, 5.619], [1.894, 9.857, 11.553], [13.497, 11.137, 9.425], [13.634, 6.837, 1.684]]}}, "structure_relaxed_by_dft": {"cubic_cell_side_angstrom": 14.695, "positions_angstrom": {"S": [[2.077, 1.431, 0.775], [6.827, 7.983, 2.977], [11.107, 8.698, 9.213], [10.445, 0.953, 7.508], [8.967, 12.796, 1.448], [2.388, 1.772, 11.956], [4.913, 8.168, 9.426], [10.292, 3.564, 12.361], [4.248, 8.43, 5.4], [2.604, 12.149, 6.142], [5.614, 9.782, 12.565], [11.614, 12.841, 5.727], [11.008, 2.535, 2.017], [9.315, 11.996, 8.256], [2.256, 5.476, 5.231], [1.572, 1.999, 4.316], [13.276, 8.646, 12.794], [13.411, 4.105, 4.269]], "Sb": [[5.094, 10.457, 8.484], [0.569, 8.473, 14.314], [13.96, 3.622, 13.337], [9.863, 11.02, 6.045], [1.714, 5.08, 2.011], [0.486, 11.065, 1.413], [12.185, 2.394, 6.051], [11.188, 4.613, 3.318], [11.123, 5.885, 12.072], [14.69, 12.304, 5.673], [7.279, 1.287, 6.638], [1.554, 5.271, 13.839], [3.35, 6.792, 7.081], [2.192, 11.18, 8.632], [0.288, 13.556, 3.076], [14.421, 8.553, 10.567], [0.126, 7.767, 4.277], [4.876, 6.665, 3.76], [14.239, 6.035, 8.199], [4.94, 2.784, 5.805], [8.073, 12.579, 13.88], [10.136, 2.344, 9.93], [3.182, 14.499, 6.942], [9.18, 10.2, 9.995], [4.132, 1.624, 3.13], [0.254, 2.584, 2.34], [14.649, 3.016, 10.529], [0.885, 3.861, 6.498], [6.2, 11.548, 10.926], [7.839, 14.477, 4.198], [6.577, 1.917, 13.515], [5.815, 1.186, 10.822], [10.099, 9.608, 3.074], [0.622, 1.004, 13.555], [12.179, 13.245, 2.606], [14.522, 12.936, 11.634], [3.642, 3.261, 13.548], [7.628, 4.327, 12.233], [9.961, 6.665, 8.186], [12.757, 11.832, 13.772], [10.946, 5.886, 0.308], [2.181, 9.692, 3.441], [8.457, 14.659, 10.592], [3.948, 8.074, 11.686], [10.276, 8.696, 0.309], [4.629, 11.264, 0.611], [12.315, 9.584, 6.744], [6.339, 11.907, 4.621], [4.368, 13.584, 11.911], [7.614, 10.828, 2.244], [10.901, 0.869, 3.85], [8.876, 7.26, 4.208], [11.968, 13.791, 8.186], [7.569, 7.723, 14.554]], "Se": [[13.255, 9.878, 4.193], [4.245, 3.95, 1.987], [12.658, 4.061, 9.171], [12.457, 14.194, 0.169], [6.781, 1.415, 2.534], [2.259, 12.161, 14.559], [5.604, 13.679, 14.393]], "Te": [[10.555, 12.068, 11.766], [6.195, 5.275, 6.053], [5.808, 13.822, 7.834], [4.849, 4.963, 11.491], [1.412, 5.873, 10.364], [8.654, 7.414, 11.851], [3.538, 8.326, 1.389], [1.092, 8.639, 7.13], [8.153, 5.071, 0.618], [4.103, 12.628, 3.071], [14.33, 0.211, 6.913], [11.781, 6.906, 5.99], [7.799, 3.887, 9.34], [9.115, 0.472, 13.326], [7.978, 8.249, 6.783], [2.322, 13.955, 9.57], [3.194, 2.982, 8.067], [12.826, 0.545, 10.939], [9.687, 3.875, 5.691], [1.903, 10.201, 11.542], [13.543, 11.263, 9.562], [13.812, 6.954, 1.503]]}}, "run_times": ["melt and quench on a learned NEP in LAMMPS, and an anneal on PET-MAD-S 1.6, 6 runs (99 to 101 atoms): 664 to 1,846 s each on 4 vCPUs (AMD EPYC, Intel Xeon).", "r²SCAN+rVV10 relaxation in VASP, 6 runs (99 to 101 atoms): 643 to 1,749 s each on 16 vCPUs (AMD EPYC, Intel Xeon).", "r²SCAN response to a field in VASP (99 atoms): 3,632 s on 16 vCPUs (Intel Xeon).", "r²SCAN+rVV10 elastic constants in VASP, 5 runs (99 to 101 atoms): 957 to 1,307 s each on 16 vCPUs (AMD EPYC, Intel Xeon).", "HSE06 levels in VASP, 4 runs (99 to 101 atoms): 168 to 288 s each on 16 vCPUs (AMD EPYC, Intel Xeon).", "r²SCAN optical spectrum in VASP, 4 runs (99 to 101 atoms): 414 to 1,133 s each on 16 vCPUs (AMD EPYC, Intel Xeon).", "r²SCAN response to a field in VASP, with no result, 3 runs: 72 to 8,161 s each on 16 vCPUs (AMD EPYC, Intel Xeon).", "r²SCAN+rVV10 elastic constants in VASP, with no result: 223 s on 16 vCPUs (Intel Xeon)."]}